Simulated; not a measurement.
{"formula": "Ni2ZrAl", "space_group": "Fm-3m", "property": "surface energy and work function", "of": {"face": "(1 0 0)", "termination": "half a plane of Ni, with ZrAl at 1.52 Å beneath it as cut"}, "method": {"name": "r²SCAN on a slab", "program": "dft", "known_error": "In our r²SCAN tests, work functions were 0.2 eV too low on average and up to 0.7 (37 faces of 16 crystals), and five elements' mean surface energies within 21% of measurement; compounds' are untested."}, "notes": ["The slab has no spin, so any moment that Ni would take up at the face is left out.", "The surface stress is rough: in our test on one face of a metal, it went from 0.8 to 1.9 N/m with the mesh and the thickness.", "The cut leaves half of one plane on each side, and a face that ends in a whole plane can have very different values.", "The cut breaks 21.6 Ni–Al (2.63 Å), 21.6 Ni–Ni (3.04 Å), 21.6 Ni–Zr (2.63 Å) and 10.8 Zr–Al (3.04 Å) bonds per nm², for the two new faces together.", "The slab is bare and stoichiometric. A learned potential (PET-OMat) chose its cut and starting positions, from which r²SCAN relaxed it. A reconstruction may have been missed, and no other thickness was tried.", "The remaining notes are on the crystal's structure and ground state.", "A real form can lie above another if it is made at high pressure or temperature. DFT can also misrank two forms, as r²SCAN puts rutile above anatase, and hcp Co above bcc."], "caution": "The crystal's structure or ground state is in some doubt; see the notes after the results.", "values": {"surface_energy_J_per_m2": 2.33, "work_function_eV": 4.34, "tensile_surface_stress_averaged_over_directions_N_per_m": 1.9, "outer_atoms_move_out_from_slab_middle_A": {"Ni": -0.29}}, "structure": {"cell": {"a": 6.083}, "sites": [["Ni", "8c", 0.25, 0.25, 0.25], ["Zr", "4a", 0, 0, 0], ["Al", "4b", 0.5, 0.5, 0.5]], "relaxed_in": "r²SCAN", "starting_structure": "a calculated one from the Materials Project", "slab": {"atoms": 40, "thickness_A": 15.2, "surface_cell": {"a": 6.08, "b": 6.08, "gamma": 90.0}}}, "ground_state": {"method": "r²SCAN", "program": "dft", "energy_above_hull_meV_per_atom": 31, "magnetic_order": "none"}, "notes_on_the_results": {"notes": ["Another cut of this face gives 2.29 J/m², as the mean of its two sides.", "The remaining notes are on the crystal's structure and ground state.", "The crystal lies 31 meV per atom above another structure of this formula, one from OQMD in space group P6_3/mmc."]}, "run_times": {"this_property": ["The learned potential PET-OMat, first guess at the structure, which DFT may not use (4 atoms): 14 s on 4 vCPUs (AMD EPYC).", "The learned potential PET-OMat, screening and relaxations of candidate slabs, 3 runs (at most 112 atoms): from 24 s (1 face) to 83 s (8 faces) on 16 vCPUs (Intel Xeon), summing to 2.3 min.", "r²SCAN relaxation in a fixed cell, 4 runs (cell with vacuum): from 13 s (16 atoms, 81 k-points, 5 steps) to 43 s (40 atoms, 36 k-points, 4 steps) on 16 vCPUs (AMD EPYC), summing to 1.7 min.", "r²SCAN single point, 3 runs (cell with vacuum): from 18 s (20 atoms, 169 k-points) to 53 s (40 atoms, 81 k-points) on 16 vCPUs (AMD EPYC), summing to 97 s.", "r²SCAN single point, 5 runs: from 23 s (4 atoms, 3,211 k-points) to 56 s (4 atoms, 3,627 k-points) on 4 vCPUs (AMD EPYC), summing to 3.1 min.", "Together these used 1.7 vCPU-hours.", "These runs were for 4 cuts of its faces together."]}}